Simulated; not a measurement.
{"formula": "Al3BN4", "space_group": "Cm", "property": "point defect", "of": {"defect": "Al vacancy", "site": ["Al", "2a", 0.2391, 0, 0.5791]}, "method": {"name": "r²SCAN supercell at one k-point, searched from several starting structures in PBEsol, corrected for its size, and set against HSE06's band edges", "program": "VASP 6.6.1, with our DFT code for the band edges and the permittivity, and pydefect 0.10.1 for the correction", "known_error": "This sort of defect wasn't checked systematically, but donors' levels deeper than 0.1 eV were 0.4 eV from measured ones on average, and anion vacancies' 0.6 eV; formation energies were 0.5 eV off for Schottky and Frenkel pairs, nearly all in halides, and a like calculation of neutral oxygen vacancies was 0.8 eV off."}, "notes": ["At a charge of −1 or above, the vacancy's holes can bond the anions around it in many ways. So further starting structures brought those anions together, or moved one towards the empty site. The most promising new structures, if any, were also relaxed in r²SCAN, and count where it finds them clearly lower. A still lower one isn't ruled out.", "Only the nearest neighbours are listed, so longer bonds may be left out. An element's sites are numbered in the order in which the structure lists them.", "The remaining notes are on the crystal's structure and ground state.", "The gap in r²SCAN is typically 20 to 30% too narrow, by our tests."], "caution": "Some of these results are doubtful; see the notes after them.", "values": {"stable_charges": null, "transition_levels": null, "formation_energy_with_fermi_level_at_valence_band_top_eV": null, "formation_energy_with_fermi_level_in_mid_gap_eV": null}, "structure": {"cell": {"a": 10.835, "b": 2.993, "c": 5.17, "beta": 117.64}, "sites": [["Al", "2a", 0, 0, 0], ["Al", "2a", 0.2391, 0, 0.5791], ["Al", "2a", 0.4838, 0, 0.4781], ["B", "2a", 0.7332, 0, 0.0493], ["N", "2a", 0.0495, 0, 0.3857], ["N", "2a", 0.2869, 0, 0.2625], ["N", "2a", 0.5668, 0, 0.8904], ["N", "2a", 0.7998, 0, 0.8281]], "relaxed_in": "r²SCAN", "starting_structure": "an ordered model of a disordered alloy, made by putting other elements into a structure from the Materials Project or the Crystallography Open Database and relaxing it with the learned potential PET-OMat"}, "ground_state": {"method": "r²SCAN", "program": "our DFT code", "energy_above_hull_meV_per_atom": 259, "magnetic_order": "none"}, "notes_on_the_results": {"notes": ["By its imaginary polar vibration the perfect crystal would distort at 0 K, and these numbers are for the undistorted form.", "Charges from +3 to −3 were calculated, in a supercell of 96 atoms whose images lie 10.3 Å apart. There, at one mean-value k-point, away from Γ, VASP relaxed 159 defect structures with PBEsol, and then, with r²SCAN, the best at each charge that the defect held. A relaxation stops, often at its first step in the second functional, once it is predicted to gain under 4 meV more in the first or 8 meV in the second, and that gain is counted. One that runs out of steps may have up to 50 meV left. The size correction (after Kumagai and Oba) uses a static permittivity taken as 9 to over 200 by axis. In our DFT code's perturbation theory with r²SCAN a polar vibration is imaginary, at 141i cm⁻¹, so the crystal has no static permittivity of its own, and that vibration is taken as real and very soft. Each of three sites of Al had its own search through the charges. The numbers here are for the site Al2, on which the defect costs least in PBEsol at a charge of −3.", "The band edges are HSE06's, by our DFT code, 5.3 eV apart. Aligned by the mean electrostatic potential, HSE06's valence-band top lies 0.64 eV below r²SCAN's, and its conduction-band bottom 0.12 eV above r²SCAN's, whose gap is 4.53 eV with the supercell's settings. Unless it is said below, a deep level stays put while those edges move, so its depth changes by that edge's shift.", "The defect's levels aren't settled, since the perfect crystal itself gains by the distortion that the defect sets off.", "What follows is what came out all the same, and none of it is settled. Started from the distortion around one of the defect's states, the perfect supercell falls by 0.45 eV in PBEsol, and each state's energy may hold a gain of that kind. As the Fermi level rises through the gap, the defect's charge goes from +3 to −2, then −3. (+3/−2) lies 2.19 eV above the valence-band top and 3.10 eV below the conduction-band bottom. It takes more than one electron at once (negative U), and there the charge +2 lies 0.05 eV higher, +1 lies 0.36 eV higher, 0 lies 0.17 eV higher and −1 lies 0.25 eV higher. (−2/−3) lies 2.91 eV above the valence-band top and 2.38 eV below the conduction-band bottom.", "At a charge of −3, its 4 nearest N (at first 1.82 to 1.93 Å away) move by 0.1 to 0.3 Å outwards. At a charge of −2, with one unpaired electron and 54% of the atoms' spin on one N, its 4 nearest N (at first 1.82 to 1.93 Å away) move by up to 0.4 Å outwards and 0.1 Å inwards. At a charge of +3, one N atom nearby moves 1.7 Å, into the empty site, and then has 2 N at 1.24 to 1.43 Å.", "At a charge of +1 it can rearrange, but the best such structure that was found misses being stable by 0.36 eV where it comes nearest: one N atom nearby moves 1.5 Å towards the site, and then has 2 N at 1.47 to 1.59 Å.", "Formation energy, not settled: 2.69 eV with the Fermi level in mid-gap (−2.96 eV at the valence-band top and −4.99 eV at the conduction-band bottom), under the conditions of growth that favour the defect most, with a chemical potential, counted from the element at 0 K, of −2.23 eV for Al, in equilibrium with N₂ gas at 1000 K and 1 bar and solid AlN from the Materials Project. Under the conditions that favour it least, it costs 1.73 eV more. Where the energy is below zero, the defect would form until it had moved the Fermi level. These energies put the crystal 259 meV per atom above its competing phases of other formulas, so it is taken as level with them, which narrows the chemical potentials' range or fixes them.", "At a charge of −3 the defect can capture a hole from the valence-band top, which frees 2.91 eV. Its luminescence isn't settled, since its levels aren't, so these numbers are only for information. The atoms then move, by 5.5 amu^½ Å in mass-weighted distance, and give 1.41 eV to phonons, so the emission peaks at 1.50 eV. Of that relaxation, 0.24 eV is the correction for the cell's size, mostly for the ions' polarisation beyond it. The motion and its forces are only those within the cell. By the forces that set off that motion, the phonons' mean energy is 36 meV, and so the Huang–Rhys factor is 39. That makes the band 0.53 eV wide at half its height in the cold, and 0.68 eV at 300 K. The two states' parabolas cross 0.40 eV up, which is the classical barrier to capture without light. Any error in HSE06's gap passes into these energies.", "The levels on the other sites are only for information, and are from r²SCAN's energies, counted from HSE06's valence-band top. On Al1 it costs 0.07 eV more in mid-gap, and has (+3/+2) at 1.73 eV; (+2/−2) at 1.79 eV; (−2/−3) at 2.20 eV, though that isn't settled. On Al3 it costs 0.51 eV more in mid-gap, and has (+3/−2) at 1.77 eV; (−2/−3) at 2.45 eV, though that isn't settled. On Al1 and Al3 the levels aren't settled, since the perfect crystal itself gains by the distortion that the defect sets off. So a lower state on another site may have been missed."]}, "run_times": {"this_property": ["Our DFT code, r²SCAN single point (8 atoms, 135 k-points): 4 s on 4 vCPUs (AMD EPYC).", "Our DFT code, HSE06 single point with band energies (8 atoms, 80 k-points, bands at 2 k-points): 15 s on 16 vCPUs (AMD EPYC).", "Our DFT code, r²SCAN single point with band energies (8 atoms, 288 k-points, bands at 4 k-points): 5 s on 4 vCPUs (AMD EPYC).", "Our DFT code, r²SCAN DFPT Γ-point phonons, permittivity and Born charges with their ground state (8 atoms, 135 k-points, further k-points of its own for the field's response): 9 s on 16 vCPUs (Intel Xeon).", "pydefect, finite-size charge corrections, 208 runs: 3 to 18 s each on 4 vCPUs, summing to 17 min.", "Its runs, timed or not, include those on the perfect crystal, and any on an element, but not those behind its hull of competing phases."]}}